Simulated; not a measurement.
{"material": "Ir(111) on Ta-ended Ta₂N(0001) (ε-Fe₂N structure)", "family": "metal films on ceramics with which they would react", "design": {"metal": "Ir(111)", "substrate": "Ta2N(0001):Ta"}, "interface": "Ir(111) on Ta-ended Ta₂N(0001) (ε-Fe₂N structure)", "metal_structure": "fcc", "model": "A clean film on a clean face, at 0 K. It is strained to a common cell with at least six of its atoms to a layer, and never to a smaller one or a multiple of that, even where the two lattices match, so it usually meets the face at many different sites. The work of adhesion is the work to part them, or twice the metal's surface energy if that is less. The contact angle follows from it by the Young–Dupré equation.", "method": "r²SCAN+rVV10 with PAW at 450 eV, in the DFT code. The learned potential PET-MAD searched for the face's reconstruction and the film's placing, and DFT relaxed the lowest that it found, with the ceramic's lower half held and the film's outer layers rigid. There is no dipole correction. Each material's crystal and surface energy, and an insulator's band edges, were calculated once beforehand, and aren't among this design's timed runs.", "check_against_measurements": {"summary": "This method failed its check. On 45 pairs that would react, changes in the work of adhesion were 1.3 J/m² from those of liquid drops, mostly read at second hand, where 0.45 was allowed and predicting none gives 0.94. Under half of the large changes had the right sign. The drops' works were divided by 0.78, for temperature. A real drop lies on the products of its reaction, while this film lies on the unreacted crystal. The angle was not scored, and the height and any barrier are unchecked.", "properties": {}}, "warnings": ["This face's ending names its highest atoms, or an ionic crystal's highest cation, which needn't make up its whole outer plane."], "work_of_adhesion_J_per_m2": 5.81, "work_to_part_J_per_m2": 6.79, "work_to_part_before_sides_relax_J_per_m2": 7.15, "work_to_part_by_PET_MAD_J_per_m2": 6.02, "given_back_as_sides_relax_J_per_m2": {"film": 0.26, "ceramic": 0.09}, "contact_angle_degrees": 0, "metal_surface_energy_J_per_m2": 2.91, "ceramic_surface_energy_mean_of_both_faces_J_per_m2": 3.24, "first_layer_above_highest_ceramic_atom_angstrom": 2.14, "first_layer_to_nearest_ceramic_atom": {"Ir–Ta": {"least_angstrom": 2.45, "mean_angstrom": 2.55, "film_atoms": 22, "film_atoms_near_the_least": 22, "near_means_within_angstrom": 0.35}, "Ir–N": {"least_angstrom": 3.65, "mean_angstrom": 3.93, "film_atoms": 22, "film_atoms_near_the_least": 15, "near_means_within_angstrom": 0.35}}, "in_the_top_angstrom_of_a_cell_of_the_bare_face": "3 Ta", "area_angstrom2": 144.8, "film_principal_strains": [0.0692, -0.033], "angle_as_laid_between_film_shortest_in_plane_bond_and_face_shortest_repeat_degrees": 0.0, "k_mesh": [5, 1, 1], "crystals": ["Ta₂N is indexed in P-31m, with a = 5.279 Å, c = 4.921 Å, as DFT relaxed it. It started from the Materials Project's entry mp-1079438, which PET-MAD relaxed first."], "structure_relaxed_by_PET_MAD": {"cell_angstrom": [[5.279, 0.0, 0.0], [0.0, 27.43, 0.0], [0.0, 0.0, 28.202]], "elements": ["Ta", "Ta", "Ta", "Ta", "Ta", "Ta", "Ta", "Ta", "Ta", "Ta", "Ta", "Ta", "Ta", "Ta", "Ta", "Ta", "Ta", "Ta", "N", "N", "N", "N", "N", "N", "Ta", "Ta", "Ta", "Ta", "Ta", "Ta", "Ta", "Ta", "Ta", "Ta", "Ta", "Ta", "Ta", "Ta", "Ta", "Ta", "Ta", "Ta", "N", "N", "N", "N", "N", "N", "N", "N", "N", "N", "N", "N", "Ta", "Ta", "Ta", "Ta", "Ta", "Ta", "Ta", "Ta", "Ta", "Ta", "Ta", "Ta", "Ta", "Ta", "Ta", "Ta", "Ta", "Ta", "N", "N", "N", "N", "N", "N", "Ta", "Ta", "Ta", "Ta", "Ta", "Ta", "Ta", "Ta", "Ta", "Ta", "Ta", "Ta", "Ta", "Ta", "Ta", "Ta", "Ta", "Ta", "N", "N", "N", "N", "N", "N", "N", "N", "N", "N", "N", "N", "Ir", "Ir", "Ir", "Ir", "Ir", "Ir", "Ir", "Ir", "Ir", "Ir", "Ir", "Ir", "Ir", "Ir", "Ir", "Ir", "Ir", "Ir", "Ir", "Ir", "Ir", "Ir", "Ir", "Ir", "Ir", "Ir", "Ir", "Ir", "Ir", "Ir", "Ir", "Ir", "Ir", "Ir", "Ir", "Ir", "Ir", "Ir", "Ir", "Ir", "Ir", "Ir", "Ir", "Ir", "Ir", "Ir", "Ir", "Ir", "Ir", "Ir", "Ir", "Ir", "Ir", "Ir", "Ir", "Ir", "Ir", "Ir", "Ir", "Ir", "Ir", "Ir", "Ir", "Ir", "Ir", "Ir", "Ir", "Ir", "Ir", "Ir", "Ir", "Ir", "Ir", "Ir", "Ir", "Ir", "Ir", "Ir", "Ir", "Ir", "Ir", "Ir", "Ir", "Ir", "Ir", "Ir", "Ir", "Ir"], "positions_angstrom": [[1.691, 15.254, 13.798], [4.368, 19.819, 13.805], [1.789, 6.172, 13.811], [4.418, 10.721, 13.797], [1.771, 24.432, 13.774], [4.426, 1.623, 13.755], [4.316, 16.759, 13.783], [1.652, 21.327, 13.812], [4.561, 7.678, 13.93], [1.73, 12.222, 13.801], [4.34, 25.893, 13.835], [1.696, 3.085, 13.944], [1.776, 18.225, 13.859], [4.406, 22.843, 13.855], [1.896, 9.26, 13.771], [4.444, 13.704, 13.836], [1.801, 0.082, 13.796], [4.347, 4.715, 13.887], [-0.011, 18.283, 12.599], [2.626, 22.846, 12.609], [0.05, 9.181, 12.595], [2.642, 13.731, 12.583], [-0.005, 0.009, 12.606], [2.608, 4.585, 12.609], [0.866, 16.789, 11.359], [3.509, 21.358, 11.371], [0.872, 7.646, 11.365], [3.504, 12.205, 11.364], [0.871, 25.937, 11.368], [3.482, 3.082, 11.406], [3.501, 15.219, 11.353], [0.862, 19.785, 11.367], [3.507, 6.087, 11.362], [0.881, 10.655, 11.325], [3.508, 24.361, 11.368], [0.866, 1.515, 11.343], [3.53, 18.285, 11.343], [0.894, 22.856, 11.346], [3.566, 9.133, 11.378], [0.896, 13.715, 11.345], [3.545, 0.003, 11.351], [0.863, 4.575, 11.401], [2.636, 16.764, 10.102], [5.275, 21.332, 10.106], [2.642, 7.626, 10.113], [5.272, 12.198, 10.102], [2.64, 25.906, 10.11], [5.262, 3.058, 10.12], [-0.002, 15.244, 10.108], [2.636, 19.817, 10.113], [-0.002, 6.098, 10.115], [2.655, 10.664, 10.103], [-0.002, 24.388, 10.114], [2.641, 1.534, 10.114], [1.76, 15.238, 8.859], [4.4, 19.81, 8.859], [1.76, 6.095, 8.859], [4.4, 10.667, 8.859], [1.76, 24.382, 8.859], [4.4, 1.523, 8.859], [4.4, 16.764, 8.859], [1.76, 21.335, 8.859], [4.4, 7.62, 8.859], [1.76, 12.192, 8.859], [4.4, 25.907, 8.859], [1.76, 3.049, 8.859], [1.759, 18.287, 8.859], [4.398, 22.858, 8.859], [1.759, 9.143, 8.859], [4.398, 13.715, 8.859], [1.759, 0.0, 8.859], [4.398, 4.572, 8.859], [0.0, 18.286, 7.675], [2.64, 22.858, 7.675], [0.0, 9.143, 7.675], [2.64, 13.715, 7.675], [0.0, 27.43, 7.675], [2.64, 4.571, 7.675], [0.904, 16.722, 6.427], [3.543, 21.293, 6.427], [0.904, 7.578, 6.427], [3.543, 12.15, 6.427], [0.904, 25.865, 6.427], [3.543, 3.007, 6.427], [3.543, 15.279, 6.427], [0.903, 19.851, 6.427], [3.543, 6.136, 6.427], [0.903, 10.707, 6.427], [3.543, 24.422, 6.427], [0.903, 1.564, 6.427], [3.474, 18.287, 6.427], [0.834, 22.858, 6.427], [3.474, 9.143, 6.427], [0.834, 13.715, 6.427], [3.474, -0.0, 6.427], [0.834, 4.572, 6.427], [2.64, 16.763, 5.5], [0.001, 21.335, 5.5], [2.64, 7.62, 5.5], [0.001, 12.191, 5.5], [2.64, 25.906, 5.5], [0.001, 3.048, 5.5], [0.0, 15.239, 5.5], [2.64, 19.81, 5.5], [0.0, 6.095, 5.5], [2.64, 10.667, 5.5], [0.0, 24.382, 5.5], [2.64, 1.524, 5.5], [5.939, 28.564, 16.0], [7.469, 31.495, 16.176], [6.082, 23.708, 16.027], [7.39, 26.117, 15.951], [3.243, 28.686, 16.006], [4.775, 30.888, 16.005], [6.287, 18.94, 16.127], [7.678, 21.322, 16.18], [3.44, 23.84, 16.04], [4.754, 26.265, 16.235], [6.545, 13.844, 16.002], [7.879, 16.303, 16.014], [3.683, 18.716, 16.017], [5.005, 21.24, 15.998], [5.658, 6.118, 16.006], [6.626, 8.713, 16.106], [8.007, 11.368, 16.01], [3.873, 13.892, 16.215], [5.252, 16.281, 16.072], [8.344, 6.596, 16.035], [3.992, 9.088, 16.027], [5.393, 11.454, 16.073], [4.589, 27.95, 18.33], [5.904, 30.433, 18.351], [4.796, 22.875, 18.331], [6.062, 25.329, 18.325], [7.218, 27.852, 18.333], [3.234, 30.258, 18.291], [5.056, 17.929, 18.313], [6.31, 20.496, 18.355], [7.449, 22.977, 18.322], [3.412, 25.439, 18.356], [5.263, 13.0, 18.344], [6.538, 15.418, 18.347], [7.674, 17.934, 18.319], [3.683, 20.338, 18.32], [4.314, 5.305, 18.234], [5.435, 7.903, 18.317], [6.72, 10.428, 18.278], [7.898, 12.903, 18.331], [3.882, 15.503, 18.336], [6.94, 5.61, 18.354], [8.094, 8.069, 18.314], [4.103, 10.506, 18.352], [3.285, 27.045, 20.488], [4.485, 29.538, 20.488], [3.525, 22.057, 20.488], [4.725, 24.551, 20.488], [5.925, 27.045, 20.488], [7.125, 29.538, 20.488], [3.765, 17.07, 20.488], [4.965, 19.564, 20.488], [6.165, 22.057, 20.488], [7.365, 24.551, 20.488], [4.005, 12.083, 20.488], [5.205, 14.576, 20.488], [6.405, 17.07, 20.488], [7.604, 19.564, 20.488], [3.045, 4.602, 20.488], [4.245, 7.095, 20.488], [5.445, 9.589, 20.488], [6.645, 12.083, 20.488], [7.844, 14.576, 20.488], [5.685, 4.602, 20.488], [6.885, 7.095, 20.488], [8.084, 9.589, 20.488], [5.845, 28.707, 22.702], [7.045, 31.201, 22.702], [6.085, 23.72, 22.702], [7.285, 26.213, 22.702], [3.205, 28.707, 22.702], [4.405, 31.201, 22.702], [6.325, 18.732, 22.702], [7.525, 21.226, 22.702], [3.445, 23.72, 22.702], [4.645, 26.213, 22.702], [6.565, 13.745, 22.702], [7.764, 16.239, 22.702], [3.685, 18.732, 22.702], [4.885, 21.226, 22.702], [5.605, 6.264, 22.702], [6.805, 8.758, 22.702], [8.004, 11.252, 22.702], [3.925, 13.745, 22.702], [5.125, 16.239, 22.702], [8.244, 6.264, 22.702], [4.165, 8.758, 22.702], [5.365, 11.252, 22.702]]}, "structure_relaxed_by_DFT": {"cell_angstrom": [[5.279, 0.0, 0.0], [0.0, 27.43, 0.0], [0.0, 0.0, 28.202]], "elements": ["Ta", "Ta", "Ta", "Ta", "Ta", "Ta", "Ta", "Ta", "Ta", "Ta", "Ta", "Ta", "Ta", "Ta", "Ta", "Ta", "Ta", "Ta", "N", "N", "N", "N", "N", "N", "Ta", "Ta", "Ta", "Ta", "Ta", "Ta", "Ta", "Ta", "Ta", "Ta", "Ta", "Ta", "Ta", "Ta", "Ta", "Ta", "Ta", "Ta", "N", "N", "N", "N", "N", "N", "N", "N", "N", "N", "N", "N", "Ta", "Ta", "Ta", "Ta", "Ta", "Ta", "Ta", "Ta", "Ta", "Ta", "Ta", "Ta", "Ta", "Ta", "Ta", "Ta", "Ta", "Ta", "N", "N", "N", "N", "N", "N", "Ta", "Ta", "Ta", "Ta", "Ta", "Ta", "Ta", "Ta", "Ta", "Ta", "Ta", "Ta", "Ta", "Ta", "Ta", "Ta", "Ta", "Ta", "N", "N", "N", "N", "N", "N", "N", "N", "N", "N", "N", "N", "Ir", "Ir", "Ir", "Ir", "Ir", "Ir", "Ir", "Ir", "Ir", "Ir", "Ir", "Ir", "Ir", "Ir", "Ir", "Ir", "Ir", "Ir", "Ir", "Ir", "Ir", "Ir", "Ir", "Ir", "Ir", "Ir", "Ir", "Ir", "Ir", "Ir", "Ir", "Ir", "Ir", "Ir", "Ir", "Ir", "Ir", "Ir", "Ir", "Ir", "Ir", "Ir", "Ir", "Ir", "Ir", "Ir", "Ir", "Ir", "Ir", "Ir", "Ir", "Ir", "Ir", "Ir", "Ir", "Ir", "Ir", "Ir", "Ir", "Ir", "Ir", "Ir", "Ir", "Ir", "Ir", "Ir", "Ir", "Ir", "Ir", "Ir", "Ir", "Ir", "Ir", "Ir", "Ir", "Ir", "Ir", "Ir", "Ir", "Ir", "Ir", "Ir", "Ir", "Ir", "Ir", "Ir", "Ir", "Ir"], "positions_angstrom": [[1.755, 15.226, 13.788], [4.302, 19.796, 13.788], [1.842, 6.192, 13.775], [4.462, 10.726, 13.774], [1.679, 24.404, 13.748], [4.454, 1.609, 13.754], [4.292, 16.753, 13.744], [1.546, 21.31, 13.748], [4.551, 7.65, 13.87], [1.828, 12.26, 13.866], [4.189, 25.874, 13.793], [1.921, 2.942, 13.821], [1.765, 18.155, 13.802], [4.319, 22.789, 13.841], [1.897, 9.355, 13.736], [4.55, 13.671, 13.745], [1.674, -0.014, 13.862], [4.494, 4.714, 13.772], [-0.023, 18.269, 12.582], [2.576, 22.834, 12.592], [0.064, 9.176, 12.58], [2.677, 13.724, 12.556], [-0.05, -0.02, 12.595], [2.684, 4.586, 12.607], [0.87, 16.749, 11.358], [3.508, 21.326, 11.38], [0.902, 7.617, 11.383], [3.513, 12.174, 11.368], [0.864, 25.917, 11.386], [3.533, 3.073, 11.357], [3.518, 15.233, 11.354], [0.865, 19.791, 11.377], [3.549, 6.114, 11.357], [0.891, 10.68, 11.332], [3.503, 24.372, 11.373], [0.884, 1.537, 11.381], [3.5, 18.282, 11.348], [0.855, 22.856, 11.34], [3.549, 9.135, 11.383], [0.885, 13.706, 11.36], [3.495, 0.011, 11.376], [0.911, 4.574, 11.402], [2.632, 16.758, 10.108], [5.264, 21.321, 10.114], [2.648, 7.628, 10.118], [5.276, 12.199, 10.108], [2.629, 25.904, 10.125], [5.295, 3.056, 10.123], [0.005, 15.232, 10.111], [2.627, 19.812, 10.119], [0.023, 6.096, 10.118], [2.659, 10.658, 10.11], [-0.015, 24.39, 10.119], [2.634, 1.53, 10.119], [1.76, 15.238, 8.859], [4.4, 19.81, 8.859], [1.76, 6.095, 8.859], [4.4, 10.667, 8.859], [1.76, 24.382, 8.859], [4.4, 1.523, 8.859], [4.4, 16.764, 8.859], [1.76, 21.335, 8.859], [4.4, 7.62, 8.859], [1.76, 12.192, 8.859], [4.4, 25.907, 8.859], [1.76, 3.049, 8.859], [1.759, 18.287, 8.859], [4.398, 22.858, 8.859], [1.759, 9.143, 8.859], [4.398, 13.715, 8.859], [1.759, 0.0, 8.859], [4.398, 4.572, 8.859], [0.0, 18.286, 7.675], [2.64, 22.858, 7.675], [0.0, 9.143, 7.675], [2.64, 13.715, 7.675], [0.0, 27.43, 7.675], [2.64, 4.571, 7.675], [0.904, 16.722, 6.427], [3.543, 21.293, 6.427], [0.904, 7.578, 6.427], [3.543, 12.15, 6.427], [0.904, 25.865, 6.427], [3.543, 3.007, 6.427], [3.543, 15.279, 6.427], [0.903, 19.851, 6.427], [3.543, 6.136, 6.427], [0.903, 10.707, 6.427], [3.543, 24.422, 6.427], [0.903, 1.564, 6.427], [3.474, 18.287, 6.427], [0.834, 22.858, 6.427], [3.474, 9.143, 6.427], [0.834, 13.715, 6.427], [3.474, -0.0, 6.427], [0.834, 4.572, 6.427], [2.64, 16.763, 5.5], [0.001, 21.335, 5.5], [2.64, 7.62, 5.5], [0.001, 12.191, 5.5], [2.64, 25.906, 5.5], [0.001, 3.048, 5.5], [0.0, 15.239, 5.5], [2.64, 19.81, 5.5], [0.0, 6.095, 5.5], [2.64, 10.667, 5.5], [0.0, 24.382, 5.5], [2.64, 1.524, 5.5], [5.885, 28.838, 16.002], [7.01, 31.357, 16.09], [6.144, 23.585, 15.97], [7.484, 26.018, 15.972], [3.21, 28.543, 15.928], [4.392, 30.964, 15.973], [6.252, 18.889, 16.038], [7.698, 21.259, 16.063], [3.503, 23.795, 16.025], [4.891, 26.347, 16.121], [6.414, 13.853, 15.997], [7.816, 16.305, 16.003], [3.653, 18.68, 15.99], [5.007, 21.206, 15.966], [5.589, 6.112, 15.951], [6.737, 8.488, 15.99], [7.992, 11.081, 15.966], [3.72, 13.82, 16.056], [5.193, 16.216, 15.989], [8.311, 6.354, 16.038], [4.075, 8.9, 16.025], [5.374, 11.449, 16.02], [4.519, 27.965, 18.262], [5.75, 30.418, 18.275], [4.789, 22.827, 18.267], [6.08, 25.233, 18.234], [7.17, 27.75, 18.244], [3.081, 30.298, 18.223], [5.01, 17.878, 18.237], [6.288, 20.423, 18.278], [7.45, 22.885, 18.255], [3.455, 25.417, 18.286], [5.154, 12.999, 18.257], [6.499, 15.381, 18.286], [7.626, 17.905, 18.266], [3.65, 20.301, 18.264], [4.297, 5.32, 18.25], [5.444, 7.881, 18.254], [6.703, 10.324, 18.22], [7.814, 12.834, 18.24], [3.841, 15.426, 18.257], [6.939, 5.508, 18.29], [8.11, 7.968, 18.259], [4.088, 10.472, 18.287], [3.247, 26.975, 20.414], [4.447, 29.468, 20.414], [3.487, 21.988, 20.414], [4.687, 24.481, 20.414], [5.887, 26.975, 20.414], [7.086, 29.468, 20.414], [3.727, 17.0, 20.414], [4.927, 19.494, 20.414], [6.127, 21.988, 20.414], [7.326, 24.481, 20.414], [3.967, 12.013, 20.414], [5.167, 14.507, 20.414], [6.367, 17.0, 20.414], [7.566, 19.494, 20.414], [3.007, 4.532, 20.414], [4.207, 7.026, 20.414], [5.407, 9.519, 20.414], [6.606, 12.013, 20.414], [7.806, 14.507, 20.414], [5.647, 4.532, 20.414], [6.846, 7.026, 20.414], [8.046, 9.519, 20.414], [5.807, 28.637, 22.627], [7.006, 31.131, 22.627], [6.047, 23.65, 22.627], [7.246, 26.144, 22.627], [3.167, 28.637, 22.627], [4.367, 31.131, 22.627], [6.287, 18.663, 22.627], [7.486, 21.156, 22.627], [3.407, 23.65, 22.627], [4.607, 26.144, 22.627], [6.526, 13.676, 22.627], [7.726, 16.169, 22.627], [3.647, 18.663, 22.627], [4.847, 21.156, 22.627], [5.567, 6.194, 22.627], [6.766, 8.688, 22.627], [7.966, 11.182, 22.627], [3.887, 13.676, 22.627], [5.087, 16.169, 22.627], [8.206, 6.194, 22.627], [4.127, 8.688, 22.627], [5.327, 11.182, 22.627]]}, "work_of_adhesion_is_capped": "The calculated work to part is larger than the metal's own work of cohesion, so the work of adhesion is the latter. The work to part is the interface's, and a margin of under about 0.1 J/m² doesn't settle which would break first.", "notes_on_the_results": {"warnings": ["By PET-MAD's energies of known phases, these two would react, by 0.43 eV an atom. This is their contact before any new phase has grown."]}, "run_times": ["search of a film's placings with PET-MAD (196 atoms): 142 s on 16 vCPUs (Intel Xeon).", "r²SCAN+rVV10 relaxation of a slab, 5 runs (88 to 196 atoms): 170 to 4,033 s each on 16 vCPUs (Intel Xeon)."]}